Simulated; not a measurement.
{"formula": "VMo2NiP4", "space_group": "P-3m1", "property": "Bader charges", "method": {"name": "r²SCAN, with Bader's analysis of the density", "program": "our DFT code", "known_error": "In our tests on over 100 crystals, our DFT code's and VASP's mean charges of an element differed by 0.01 e in the median, and by about 0.3 e at most, in perchlorates, where our DFT code's match a calculation with all the electrons."}, "notes": ["Sites are numbered by element in the order of the structure's list, and are given only where an element's atoms differ by 0.05 e or more.", "A Bader charge is not an oxidation state: in a salt it's usually smaller, and in an alloy it also counts how the atoms share the space.", "Our own script averages the atoms' charges, and gives any maximum of the density on a bond between two like atoms of a non-metal or metalloid to those atoms.", "Electrons between the atoms, as in an electride, count as an atom's unless the density has a maximum there.", "The remaining notes are on the crystal's structure and ground state.", "r²SCAN can give a metal moments that are too large, or that the real one lacks, and can choose the wrong order."], "values": {"mean_charges_e": {"V": 1.19, "Mo": 0.87, "Ni": 0.21, "P": -0.79}, "charges_of_unlike_sites_e": {"P1": -1.03, "P2": -0.55}, "mean_basin_volumes_Å3": {"V": 9.6, "Mo": 13.6, "Ni": 9.7, "P": 15.9}}, "structure": {"cell": {"a": 3.274, "c": 11.849}, "sites": [["V", "1a", 0, 0, 0], ["Mo", "2c", 0, 0, 0.2618], ["Ni", "1b", 0, 0, 0.5], ["P", "2d", "1/3", "2/3", 0.1275], ["P", "2d", "1/3", "2/3", 0.3919]], "relaxed_in": "r²SCAN", "starting_structure": "a calculated one from the Open Quantum Materials Database"}, "ground_state": {"method": "r²SCAN", "program": "our DFT code", "energy_above_hull_meV_per_atom": 4, "magnetic_order": "antiferromagnetic"}, "run_times": {"this_property": ["Our DFT code, r²SCAN single point with Bader charges (16 atoms, 576 k-points, spin-polarised): 2.0 min on 16 vCPUs (AMD EPYC)."]}}